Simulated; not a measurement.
{"formula": "Sr2ZnO3", "space_group": "Pnma", "property": "point defect", "of": {"defect": "interstitial O"}, "method": {"name": "HSE06 supercell at one k-point, with the atoms held where r²SCAN left them after a search in PBEsol, and corrected for its size", "program": "VASP 6.6.1, with our DFT code for the band gap and the permittivities, and pydefect 0.10.1 for the correction", "known_error": "This sort of defect wasn't checked systematically, but donors' levels deeper than 0.1 eV were 0.3 eV from measured ones on average, and anion vacancies' 0.5 eV."}, "notes": ["Charges from +2 to −2 were calculated, in a supercell of 96 atoms whose images lie 10.0 Å apart. There, at one mean-value k-point, away from Γ, VASP relaxed 16 defect structures with PBEsol, and then, with r²SCAN, the best at each charge that the defect held. A relaxation stops, often at its first step in the second functional, once it is predicted to gain under 4 meV more in the first or 8 meV in the second, and that gain is counted. One that runs out of steps may have up to 50 meV left. The size correction (after Kumagai and Oba) uses a static permittivity of 12.6 to 13.7 by axis.", "Each charge's spin was chosen at a k-point that splits degenerate levels, and in PBEsol unless another came close there, so a higher one may be the true one. Only its likeliest places were calculated, so a lower one may have been missed. Only the nearest neighbours are listed, so longer bonds may be left out.", "The remaining notes are on the crystal's structure and ground state.", "The gap in r²SCAN is typically 20 to 30% too narrow, by our tests."], "caution": "Some of these results are doubtful; see the notes after them.", "values": {"host_band_gap_eV": 4.3, "stable_charges": [1, 0, -2], "transition_levels": [{"charges": "+1/0", "above_valence_band_eV": 0.29, "below_conduction_band_eV": 4.01}, {"charges": "0/-2", "above_valence_band_eV": 2.82, "below_conduction_band_eV": 1.48}]}, "structure": {"cell": {"a": 7.222, "b": 3.485, "c": 13.917}, "sites": [["Sr", "4c", 0.0912, 0.25, 0.2175], ["Sr", "4c", 0.2196, 0.25, 0.9514], ["Zn", "4c", 0.1121, 0.25, 0.6248], ["O", "4c", 0.0197, 0.25, 0.4], ["O", "4c", 0.1655, 0.25, 0.7667], ["O", "4c", 0.363, 0.25, 0.5711]], "relaxed_in": "r²SCAN", "starting_structure": "a guess, made by putting other elements into another crystal's structure, and relaxing or resizing it with learned potentials"}, "ground_state": {"method": "r²SCAN", "program": "our DFT code", "energy_above_hull_meV_per_atom": 6, "magnetic_order": "none"}, "notes_on_the_results": {"notes": ["VASP then ran HSE06 on four of the defect's structures and on the perfect cell, with the atoms held. Those are the states that were stable in r²SCAN or might become so, and the hybrid hasn't tested any other charge. The valence-band top is the perfect cell's highest level, moved by r²SCAN's step from its k-point to the true top, and the gap of 4.3 eV is HSE06's by our DFT code.", "As the Fermi level rises through the gap, the defect's charge goes from +1 to 0, then −2. (+1/0) lies 0.29 eV above the valence-band top and 4.01 eV below the conduction-band bottom. (0/−2) lies 2.82 eV above the valence-band top and 1.48 eV below the conduction-band bottom. It takes more than one electron at once (negative U), and there the charge −1 lies 0.24 eV higher.", "Counting from the valence-band top, the study from r²SCAN's energies, in the same gap, has (+1/0) at 0.65 eV; (0/−2) at 2.76 eV.", "At a charge of −2, it has 4 Sr at 2.17 to 2.32 Å and 2 O at 2.62 Å. At a charge of 0, it has 1 O at 1.49 Å. At a charge of +1, with one unpaired electron and 79% of the atoms' spin on three O, it has 1 O at 1.44 Å.", "At a charge of +1, HSE06 leaves a force of 1.8 eV/Å, net of any in the perfect cell, on an atom, so that state might gain up to some tenths of an eV by relaxing.", "HSE06 often makes so wide a gap too narrow, by a few tenths of an eV or, in the widest, by over 2 eV, so levels may lie further from one edge or both than is given, and one just inside the true gap may be missed."]}, "run_times": {"this_property": ["Our DFT code, r²SCAN single point (24 atoms, 30 k-points): 18 s on 4 vCPUs (AMD EPYC).", "Our DFT code, HSE06 single point (24 atoms, 24 k-points): 64 s on 16 vCPUs (AMD EPYC).", "Our DFT code, r²SCAN single point with band energies (24 atoms, 72 k-points, bands at 4 k-points): 26 s on 4 vCPUs (AMD EPYC).", "Our DFT code, r²SCAN DFPT Γ-point phonons, permittivity and Born charges with their ground state (24 atoms, 30 k-points, further k-points of its own for the field's response): 78 s on 16 vCPUs (AMD EPYC).", "pydefect, finite-size charge corrections, 18 runs: 2 to 5 s each on 4 vCPUs, summing to 52 s.", "Its runs, timed or not, include those on the perfect crystal, and the semilocal search for the defect's structures."]}}